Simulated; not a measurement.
{"formula": "Y3RhSn2", "space_group": "Pnma", "property": "relaxed structure and formation energy", "method": {"name": "r²SCAN", "program": "dft", "known_error": "On alloys and other crystals with few anions or none in our tests, it missed measured formation enthalpies by 0.05 eV per atom and volumes by 1.5% on average. Its competing phases and elements may have used any of our builds. Put on one zero, their energies agreed within 0.13 meV per atom in nine of ten, but about one magnetic run in fifty ended in another state."}, "notes": ["A learned potential took the relaxation's first steps, and DFT finished it. No distortion of lower symmetry was looked for, except any that an order of spins or orbitals brings, so the crystal may be unstable against one.", "The values with spin–orbit coupling rest on a further run, with no atom moved and the spins started along c. All the others leave it out.", "The hull is built from a list of measured and predicted phases of these elements, in the same method. Most of those were relaxed by a learned potential and then loosely by DFT, which in a few left the potential's cell as it was.", "In our tests the cohesive energies of 22 transition metals missed by 0.4 eV per atom on average, and a compound carries its elements' errors in proportion.", "The states at the Fermi level are averaged over about 0.1 eV.", "A label such as Y1 counts that element's sites, in the structure's order.", "The formation energy is relative to hcp Y (ferromagnetic in r²SCAN, unlike the real metal; the moments lower that metal by about 40 meV per Y atom), fcc Rh and grey Sn.", "Our list of phases has no other structure of this formula, so none was compared.", "r²SCAN puts grey tin, the reference for Sn, about 0.1 eV per atom too far below white tin, the metal (against the real difference in Mehl et al., arXiv:2010.07168). So a metal's formation energy can be about 0.1 eV too high for each Sn atom, as our fit to measured intermetallics also finds, with a wide scatter. That changes its energy above the hull only where elemental Sn is a competing phase."], "caution": "Some of these results are doubtful; see the notes after them.", "values": {"formation_energy_eV_per_atom": -0.905, "energy_above_hull_meV_per_atom": 0, "cohesive_energy_eV_per_atom": 4.96, "band_gap_eV": 0.0, "states_at_fermi_level_per_eV_per_atom": 0.4, "unenhanced_sommerfeld_coefficient_mJ_per_K2_per_mol_of_atoms": 0.94, "density_g_per_cm3": 6.43, "volume_Å3_per_atom": 26.13, "magnetic_order": "ferromagnetic", "kind_of_order_is_decided_in_this_method": false, "net_moment_μB_per_formula_unit": 0.31, "formation_energy_with_spin_orbit_eV_per_atom": -0.906, "band_gap_with_spin_orbit_eV": 0.0, "states_at_fermi_level_with_spin_orbit_per_eV_per_atom": 0.4, "dimensions_of_bonding": 3, "is_polar": false, "nearest_neighbours_Å": {"Rh–Sn": 2.73, "Y–Rh": 2.88}, "neighbours": {"Y1": "1 Rh at 2.93 Å and 5 Sn (2 at 3.09, 2 at 3.14 and 1 at 3.33 Å)", "Y2": "2 Rh at 2.88 Å, 5 Sn at 3.16 to 3.54 Å and 5 Y (1 at 3.44, 2 at 3.85 and 2 at 3.88 Å)", "Y3": "3 Rh (2 at 3.01 and 1 at 3.20 Å), 5 Sn (2 at 3.12, 1 at 3.15 and 2 at 3.26 Å) and 5 Y (1 at 3.44, 2 at 3.84 and 2 at 3.88 Å)", "Rh": "3 Sn (1 at 2.73 and 2 at 2.78 Å) and 6 Y at 2.88 to 3.20 Å", "Sn1": "2 Rh at 2.78 Å (103° apart) and 7 Y at 3.09 to 3.22 Å", "Sn2": "1 Rh at 2.73 Å and 8 Y at 3.14 to 3.54 Å"}, "lowest_mixture_of_other_formulas": [{"formula": "Y3Rh2Sn2", "space_group": "Pbcm", "share_of_atoms": 0.583, "formation_energy_eV_per_atom": -0.922, "structure_is_by_analogy": true}, {"formula": "Y5Sn3", "space_group": "P6_3/mcm", "share_of_atoms": 0.222, "formation_energy_eV_per_atom": -0.866, "structure_is_from": "the Materials Project"}, {"formula": "Y4Sn3", "space_group": "I-43d", "share_of_atoms": 0.194, "formation_energy_eV_per_atom": -0.887, "structure_is_by_analogy": true}], "energy_above_that_mixture_meV_per_atom": -2}, "structure": {"cell": {"a": 12.286, "b": 4.366, "c": 11.688}, "sites": [["Y", "4c", 0.0532, 0.25, 0.131], ["Y", "4c", 0.2387, 0.25, 0.7924], ["Y", "4c", 0.3794, 0.25, 0.0471], ["Rh", "4c", 0.1276, 0.25, 0.3696], ["Sn", "4c", 0.0005, 0.25, 0.6905], ["Sn", "4c", 0.3123, 0.25, 0.4994]], "relaxed_in": "r²SCAN", "before_relaxation": {"source": "a calculated one from the Alexandria database", "space_group": "Pnma", "cell": {"a": 12.337, "b": 4.392, "c": 11.632}, "sites": [["Y", "4c", 0.052, 0.25, 0.1303], ["Y", "4c", 0.2389, 0.25, 0.7915], ["Y", "4c", 0.3783, 0.25, 0.048], ["Rh", "4c", 0.127, 0.25, 0.3698], ["Sn", "4c", 0.0015, 0.25, 0.6905], ["Sn", "4c", 0.3129, 0.25, 0.5006]]}}, "notes_on_the_results": {"notes": ["The relaxed crystal is itself among the listed phases, one from Alexandria.", "The magnetic order is undecided, since the lowest states are too close to rank with confidence. DFT often gives a metal weak moments that the real one lacks, so this one's may not be real."]}, "run_times": {"relaxation_and_ground_state": ["The learned potential PET-MAD, first guess at the structure, which DFT may not use (24 atoms): 18 s on 4 vCPUs (AMD EPYC).", "r²SCAN single point (24 atoms, 20 k-points, spin-polarised): 82 s on 4 vCPUs (Intel Xeon).", "r²SCAN single point, 15 runs: from 12 s (24 atoms, 72 k-points, light settings) to 2.2 min (24 atoms, 72 k-points, spin-polarised, light settings) on 16 vCPUs, summing to 10 min.", "r²SCAN relaxation, 3 runs (24 atoms): from 26 s (84 k-points, 5 steps) to 60 s (72 k-points, spin-polarised, 6 steps) on 16 vCPUs (AMD EPYC), summing to 1.9 min.", "r²SCAN single point with band energies (24 atoms, 144 k-points, bands at 94 k-points, spin-polarised): 67 s on 16 vCPUs (AMD EPYC).", "r²SCAN single point with density of states (24 atoms, 32 k-points, 256-point k-mesh for the density of states, spin-polarised): 29 s on 16 vCPUs (AMD EPYC).", "r²SCAN+SOC single point with density of states (24 atoms, 32 k-points, 256-point k-mesh for the density of states): 1.8 min on 16 vCPUs (AMD EPYC).", "Together these used 4.2 vCPU-hours."]}}